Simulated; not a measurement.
{"formula": "CaO", "space_group": "Fm-3m", "property": "relaxed structure and ground state", "method": {"name": "r²SCAN+D3", "program": "dft", "in_general": "The crystal is relaxed with density functional theory in a plane-wave PAW code, using r²SCAN+D3, with spin. That is r²SCAN, a meta-GGA functional, with the D3(BJ) correction for dispersion forces. DFT starts from a learned potential's guess (PET-MAD or PET-OMat) where that lies near the starting structure, and from the starting structure too where the guess goes far. A few collinear magnetic orders are tried wherever a moment survives, and the relaxation keeps the starting symmetry unless such an order lowers it. All this is at 0 K, for perfectly ordered crystals, without zero-point energy, spin–orbit coupling or a Hubbard U. D3 adds an attraction between pairs of atoms, whose strength goes by their elements and their numbers of neighbours. It is used with Becke–Johnson damping and without its three-body term. D4 has one, but its pair terms differ too, since they depend on charges and have other fitted numbers. In the binding between layers, chains or molecules, that difference outweighed the triples in about half of 38 crystals that we compared. For some elements the pairs' strength can change abruptly with the number of neighbours, which put steps of up to 75 meV per atom in the energies of their measured crystals as we scaled the cells. Such steps turned up with Cr, Mn, Fe, Co, Ni, Ge, Mo, Tc, Ru, Pd, In, Sn, W, Re, Tl and Pb, though seldom with some of them."}, "values": {"volume_Å3_per_atom": 13.6, "density_g_per_cm3": 3.42, "formation_energy_eV_per_atom": -3.297, "band_gap_eV": 4.2, "least_direct_gap_eV": 4.57, "magnetic_order": "none"}, "structure": {"cell": {"a": 4.774}, "sites": [["Ca", "4a", 0, 0, 0], ["O", "4b", 0.5, 0.5, 0.5]], "relaxed_in": "r²SCAN+D3", "starting_structure": "a measured one from the Crystallography Open Database", "before_relaxation": {"space_group": "Fm-3m", "cell": {"a": 4.811}, "sites": [["Ca", "4a", 0, 0, 0], ["O", "4b", 0.5, 0.5, 0.5]]}}, "measured": ["Measured at 300 K: a = 4.811 Å (Fiquet et al., Physics and Chemistry of Minerals, 1999; COD 9006712). The relaxed volume is 2.3% smaller."], "notes_on_the_results": {"notes": ["Relaxed CaO: space group Fm-3m, 2 atoms in the primitive cell, 13.60 Å³ per atom, 3.42 g/cm³", "Neighbours: Ca has 6 O at 2.39 Å [CaO₆ octahedron]. O has 6 Ca at 2.39 Å. The shortest Ca–Ca distance is 3.38 Å.", "Formation energy: −3.297 eV per atom, from fcc Ca (space group Fm-3m) and O₂ molecules.", "Magnetism: no moments survive from a start with parallel spins.", "Band gap (r²SCAN+D3): 4.20 eV, indirect, from Γ to X. The least direct gap is 4.57 eV, at X."]}, "run_times": {"this_calculation": ["r²SCAN+D3 single point, 2 runs (2 atoms): 1 s (11×11×11 k-mesh) and 4 s (7×7×7 k-mesh, spin-polarised) on 4 vCPUs (Intel Xeon).", "r²SCAN+D3 relaxation (2 atoms, 7×7×7 k-mesh, 4 steps): 1 s on 4 vCPUs (Intel Xeon).", "r²SCAN+D3 single point with band energies, 2 runs (2 atoms, 7×7×7 k-mesh): 3 s (bands at 73 k-points) and 4 s (bands at 5 k-points) on 4 vCPUs (Intel Xeon).", "s-dftd3, D3 dispersion energies at several volumes (2 atoms): 1 s on 4 vCPUs (AMD EPYC).", "Together these used 56 vCPU-seconds."]}}